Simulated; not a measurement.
{"material": "amorphous Si₇₅Al₂₅ oxynitride with 20% N", "nominal_atomic_percent": {"Al": 9.24, "N": 12.61, "O": 50.42, "Si": 27.73}, "how_its_cells_were_made": "The learned potential PET-MAD-S 1.6 cooled 6 melts of about 100 atoms (starting temperature 3700 to 4400 K) at 81 to 96 K/ps, with its pressure corrected to DFT's, to 45% of their starting temperature, and then to 300 K in a few ps. VASP, in r²SCAN+rVV10 without spin, then relaxed each glass's atoms and volume at 0 K. Springs kept the hot anions from pairing. So fast a quench leaves more disorder than a real glass has, and the composition may really crystallise or unmix.", "cell": "Number 4 of 6. One cell's values scatter about the glass's.", "atoms_in_the_cell": {"Al": 9, "N": 13, "O": 52, "Si": 29}, "structure": {"method": "A learned potential's quench, last relaxed in r²SCAN+rVV10 by our DFT code.", "cubic_cell_side_angstrom": 11.426, "positions_angstrom": {"Al": [[2.35, 8.63, 4.49], [9.43, 11.37, 2.86], [3.02, 1.27, 10.64], [9.54, 5.29, 1.59], [0.13, 4.35, 3.24], [1.61, 9.72, 6.78], [8.03, 10.87, 0.0], [6.57, 11.19, 2.76], [4.34, 8.06, 7.18]], "N": [[5.05, 10.75, 1.92], [6.75, 5.06, 3.14], [3.89, 9.17, 3.8], [0.89, 9.96, 0.15], [7.93, 7.44, 4.68], [3.82, 0.48, 4.31], [6.33, 10.22, 10.89], [4.01, 5.34, 4.0], [5.49, 7.99, 5.72], [5.87, 7.38, 2.88], [11.01, 3.35, 4.74], [5.44, 3.15, 4.97], [4.78, 8.81, 8.88]], "O": [[1.66, 1.78, 5.13], [9.3, 1.38, 3.78], [9.63, 7.41, 8.23], [2.35, 11.41, 6.92], [8.36, 9.83, 6.2], [8.34, 0.75, 10.37], [4.35, 6.4, 7.64], [2.6, 4.89, 8.83], [3.93, 2.75, 2.86], [2.35, 10.72, 2.31], [9.45, 9.85, 0.09], [6.8, 3.67, 10.83], [8.28, 3.55, 4.86], [0.27, 9.12, 7.57], [9.23, 9.9, 3.78], [6.66, 9.75, 4.01], [8.82, 3.07, 9.25], [5.13, 4.26, 8.93], [4.29, 8.64, 0.21], [6.9, 10.29, 8.21], [2.76, 8.48, 6.32], [8.58, 6.66, 2.02], [8.11, 5.59, 9.48], [1.03, 4.02, 6.76], [7.98, 11.3, 1.78], [11.21, 8.21, 10.01], [9.53, 9.98, 8.59], [6.24, 1.29, 3.46], [6.46, 1.97, 8.88], [0.31, 1.61, 7.23], [7.4, 8.12, 9.59], [1.58, 10.3, 4.99], [1.87, 0.67, 9.41], [2.36, 8.27, 9.87], [11.15, 5.9, 2.31], [1.87, 1.26, 0.55], [1.75, 4.21, 2.74], [9.84, 3.87, 2.67], [3.48, 11.0, 11.26], [4.39, 2.29, 10.52], [9.27, 4.54, 0.09], [1.36, 7.63, 3.48], [7.33, 6.8, 7.36], [10.84, 11.21, 1.92], [4.24, 5.11, 1.62], [10.82, 8.53, 1.89], [1.3, 7.32, 0.69], [6.22, 5.3, 5.66], [8.53, 0.8, 7.7], [2.77, 2.42, 7.83], [3.51, 4.36, 6.42], [4.23, 6.43, 10.26]], "Si": [[8.06, 1.62, 9.07], [8.37, 10.61, 7.65], [1.97, 11.1, 0.78], [4.63, 4.61, 5.38], [4.89, 10.17, 0.35], [5.18, 5.8, 2.78], [6.32, 9.36, 9.4], [1.13, 8.41, 10.89], [0.53, 2.69, 5.95], [7.47, 6.69, 3.14], [8.15, 6.98, 8.74], [4.83, 1.9, 3.92], [3.94, 8.04, 10.17], [8.16, 9.21, 4.72], [9.55, 2.92, 4.03], [5.4, 8.54, 4.1], [4.13, 5.52, 8.95], [6.78, 6.94, 5.91], [1.72, 1.2, 7.95], [8.28, 4.2, 10.31], [2.44, 3.97, 7.53], [3.8, 10.66, 3.03], [6.82, 4.05, 4.51], [10.54, 8.7, 8.62], [3.34, 4.26, 2.75], [0.5, 7.39, 2.13], [10.77, 9.9, 0.97], [5.66, 3.01, 9.84], [2.38, 0.35, 5.2]]}}, "density": {"method": "The volume that VASP's r²SCAN+rVV10 gave after the learned potential's quench.", "known_error": "It was 4% from the measured density (root mean square) in 45 oxide glasses and dense films.", "g_per_cm3": 2.31}, "thermal_conductivity": {"method": "Calculated by the harmonic theory of Allen and Feldman, in r²SCAN+rVV10 without spin, by our plane-wave PAW DFT code. That relaxed the cell's atoms again at its volume, to 0.003 eV/Å, and found its force constants by perturbation theory, at 500 eV and Γ. They were interpolated to 4×4×4 wavevectors, with the long-ranged forces of the Born charges. A mode's diffusivity sums its couplings to the others by the heat flux, and we gave that sum's delta function a Gaussian's standard deviation of 1.6 meV, which is four spacings of the lower half of the modes. The modes have Bose–Einstein statistics, and the structure is frozen at every temperature. Anharmonicity, the long free paths of sound waves, any electrons' heat and a film's interfaces are left out.", "known_error": "It usually reads low, and it failed its check on films. For about 55 bulk oxide glasses at room temperature, it gave a median 0.8 of the measured value, and 0.65 to 1.1 for eight in ten. About a quarter of those were measured as diffusivities, which we multiplied by our own heat capacities. For 19 oxide and nitride films the median was 0.8 too, but that range was 0.5 to 1.6, and it predicted the changes between one laboratory's films no better than assuming none. In–Zn and In–Ga–Zn oxides read 0.45 to 0.75, and no oxide of Hf or Zr could be checked. Other temperatures are nearly unchecked, and the cold values can be much lower still, as Si₃N₄'s was at 100 K.", "at_300_k_w_per_m_k": 0.851, "along_x_y_and_z_at_300_k_w_per_m_k": [0.857, 0.945, 0.751], "by_temperature_w_per_m_k": {"100 K": 0.383, "150 K": 0.556, "200 K": 0.683, "250 K": 0.778, "300 K": 0.851, "400 K": 0.951, "500 K": 1.01, "600 K": 1.05}}, "dielectric_response": {"method": "Perturbation theory in r²SCAN+rVV10 by our DFT code, on a shifted 2×2×2 mesh, with the ions' part from the harmonic modes at Γ. One soft mode can dominate that part in a cell.", "known_error": "These weren't themselves checked against measurements. In 356 oxide cells both constants were a median 2% above those of a method in VASP, whose static constant erred by about 25% against measured oxides. That one was 1.6 to 1.8 times too high for five of nine films with much La or Zr, and only 0.4 to 0.6 of the four highest measured constants, those of Nb₂O₅, SrTa₂O₆, LaLuO₃ and a bismuth borate.", "electronic_dielectric_constant": 2.4, "static_dielectric_constant": 4.46, "mean_born_charges_e": {"Al": 2.66, "N": -1.95, "O": -1.67, "Si": 3.04}}, "run_times": ["r²SCAN+rVV10 relaxation, perturbation theory with a field and Allen–Feldman sums in our DFT code (103 atoms): 490 s on 16 vCPUs (AMD EPYC)."]}